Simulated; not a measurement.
{"formula": "KPb2Cl5", "space_group": "P2_1/c", "property": "the gap in a hybrid that is tuned to an exact condition in this crystal", "method": {"name": "an optimally tuned hybrid, starting from the crystal as relaxed in r²SCAN+rVV10", "program": "Our DFT code; Quantum ESPRESSO 7.5 and the patched development version 8.0dev_s227 for the tuning; Wannier90 4.0.3", "run_in": "an optimally tuned hybrid with spin–orbit coupling", "in_general": "It is a PBE-based variant of Wing et al.'s hybrid (arXiv:2012.03278). Exact exchange has a share 1/ε∞ at long range. At short range it is tuned until removing an electron from a valence Wannier function costs its level's depth. Elements beyond Ni bring spin–orbit coupling. On 16 simple solids' measured cells, ours missed measured gaps by 0.13 eV on average, 0.4 at worst, allowing for omitted zero-point motion. Quantum ESPRESSO gives the energies, Wannier90 the function, pydefect the images' term and our DFT code the bands. Our own scripts find the share and the function's level and spread, and take spin–orbit coupling and off-mesh edges from a simpler hybrid.", "caveats": ["With r²SCAN's permittivity in place of a hybrid's, this version's gaps lay 0.1 eV under the published method's on average in 16 solids, and 0.3 eV under at most."]}, "notes": ["The crystal as relaxed in r²SCAN+rVV10 was calculated, with no atom moved, in a hybrid based on PBE whose share of exact exchange changes smoothly with the distance between electrons, from one value to another, and is half-way at 1.3 Å. That distance, set by a range parameter of 0.2 per bohr, is held fixed. Quantum ESPRESSO and Wannier90 tuned the share, and our DFT code gave the bands.", "The share at short range was tuned on a Wannier function of the topmost isolated valence bands (15 per formula unit), the one whose mean level was highest in a first trial. Its centre is at Cl, and its spread is 2.40 Å².", "None of the solids behind this hybrid's stated error has an element beyond Ba, so its error here may be larger."], "values": {"band_gap_by_the_optimally_tuned_hybrid_in_eV": 5.08, "excess_of_the_least_direct_gap_over_the_band_gap_by_the_optimally_tuned_hybrid_in_eV": 0.1, "tuned_share_of_exact_exchange_at_short_range_in_%": 40.6, "spread_of_the_Wannier_function_that_it's_tuned_on_in_Å²": 2.4}, "structure": {"cell": {"a": 8.81, "b": 7.871, "c": 12.409, "beta": 89.98}, "sites": [["K", "4e", 0.0088, 0.0513, 0.3302], ["Pb", "4e", 0.2449, 0.5689, 0.4931], ["Pb", "4e", 0.5065, 0.0124, 0.3248], ["Cl", "4e", 0.0422, 0.1786, 0.0843], ["Cl", "4e", 0.2638, 0.6891, 0.7222], ["Cl", "4e", 0.2702, 0.156, 0.8113], ["Cl", "4e", 0.2747, 0.5386, 0.9988], ["Cl", "4e", 0.4571, 0.1671, 0.0978]], "relaxed_in": "r²SCAN+rVV10", "starting_structure": "a measured one from the Crystallography Open Database"}, "notes_on_the_results": {"notes": ["At long range the share is 25.4%, the inverse of the electronic permittivity, which by perturbation theory in r²SCAN is 3.93, the mean of the principal values 3.86, 3.93 and 4.01.", "In exact theory, taking an electron out of the highest filled level costs just that level's depth. A solid's bands are too spread out to show whether a hybrid obeys this, so it is asked of the function. In a cell of 64 atoms, with 0.44 eV added for the hole's periodic images, taking the electron out cost 0.28 eV more than the depth at a share of 30%, and 0.09 eV less than the depth at a share of 44%. A straight line through those gives the tuned share, 40.6%. An error of a tenth in the images' term would move that by 1.6 points.", "Band gap in the tuned hybrid, with spin–orbit coupling: 5.08 eV, indirect, from Γ to a point near k = (0.09, 0.3, 0.48). The least direct gap is 5.18 eV, at a point near k = (0.12, 0.21, 0.14). Without the coupling the band gap is 5.71 eV. Here k is in the reciprocal axes of the conventional cell."]}, "run_times": {"this_calculation": ["Our DFT code, r²SCAN DFPT permittivity and Born charges with their ground state (32 atoms, 18 k-points, 96-point k-mesh for the field's response in a reduced basis): 21 min on 16 vCPUs (Intel Xeon).", "pydefect, image-charge correction: 2 s on 4 vCPUs (AMD EPYC).", "Our DFT code, PBE-based global hybrid single point with band energies (32 atoms, 8 k-points, bands at 6 k-points): 6.7 min on 32 vCPUs (Intel Xeon).", "Our DFT code, range-separated hybrid single point (32 atoms, 8 k-points): 3.4 min on 32 vCPUs (Intel Xeon).", "Our DFT code, r²SCAN+SOC single point with band energies (32 atoms, 8 k-points, with a search for the band edges over many further k-points): 2.6 h on 16 vCPUs (AMD EPYC).", "Our DFT code, PBE-based global hybrid+SOC single point with band energies (32 atoms, 8 k-points, bands at 4 k-points): 24 min on 32 vCPUs (AMD EPYC)."]}}